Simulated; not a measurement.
{"material": "amorphous SiO₂/largely crystalline HfO₂ with an oxide layer of Ta", "family": "dipole layers between amorphous silica and largely crystalline hafnia", "design": {"dopant": "Ta", "codopant": null, "share": 50}, "added_cations_1e14_per_cm2": {"Ta": 7.26}, "method": "Learned potentials made this structure. NEP89 quenched the two films, and PET-MAD relaxed them, and then, with every mass set to 25 u, melted the middle of the stack at 5000 K, held it at 3200 K for 4.5 ps, cooled it to 1400 K in 9 ps and then to 100 K, and relaxed it. r²SCAN at 500 eV (PAW, Γ point, dipole correction) then relaxed it for up to 12 steps, towards 0.12 eV/Å. Atoms tagged 0 stayed where the potentials put them, and those tagged 2 moved as one body. The undoped stacks' and crystalline oxides' values were calculated beforehand in the DFT code, with the same PAW files. A threshold shift is the vacuum step of a blank, which is the same stack with a layer of HfO₂, less this stack's.", "check_against_measurements": "This method missed its check: for six elements, differences between mean shifts were 0.32 V off, where 0.25 was allowed and predicting no change gives 0.44. That supports a large change's direction, and not its size. The other quantities are unchecked.", "limits": "There is no silicon channel, gate metal or fixed charge, and the layer was put at the interface by hand. The potentials have no explicit long-range electrostatics. PET-MAD's energies favour large dipoles more than r²SCAN's do, so it probably exaggerates differences between layers. The slab's free faces can set its gap. The melt's height is fixed by an assumed volume for each oxide, which the added thickness mostly repeats.", "note": "This is one small glass. Its step scatters from glass to glass by 0.6 to 1.2 V, depending on the layer, so only the mean of many is a prediction. A state's shares are as the DFT code divides it among the atoms, and another division would give other shares.", "zero_of_the_shifts": "The blank only adds HfO₂ to HfO₂, which should shift nothing, yet its vacuum step lies 0.26 ± 0.05 V from that of the stack with no layer, for an unknown cause. So the zero of these shifts is unsure by about that much, and those from the blank were mostly more negative than the measured ones. This layer's mean shift is negative from the blank and positive from the stack with no layer, so the calculation doesn't show which way it moves a threshold.", "threshold_shift_of_all_cells_V": {"mean": -0.119, "standard_error": 0.067, "cells": 127, "mean_from_the_stack_with_no_layer": 0.142}, "r2SCAN": {"vacuum_step_hafnia_less_silica_eV": -1.389, "slab_gap_eV": 3.951, "highest_filled_state_shares": {"O": 0.95, "Si": 0.0, "Hf": 0.05, "Ta": 0.0}, "lowest_empty_state_shares": {"O": 0.35, "Si": 0.01, "Hf": 0.01, "Ta": 0.64}, "threshold_shift_V": -0.538, "largest_force_left_eV_per_angstrom": 0.09, "dopants": {"Ta": {"effective_coordination_number": 4.59, "oxygen_bond_angstrom": 1.905, "share_of_its_oxygens_on_Si": 0.22, "share_of_its_oxygens_on_Hf": 0.37}}, "Si_O_Si_bridges": 45, "oxygens_on_one_Si": 6, "O_O_bonds": 0}, "structure_from_the_learned_potentials": {"cell_angstrom": [10.5, 10.5, 30.0], "elements": "O O O O Si O O Si Si Si O O Si O O O O Si Si O O O O O Si Si O Si O O O O O Si Si Si O Si Si Si Si O O O O O O Si O O O O O O O O O O Si Si Si O O Si O O Si O O O Si O O O O O Hf O O Hf O O O O Hf O O O O O O O Hf O Hf O Hf O O Hf O O Hf Hf Hf Hf O Hf Hf O O Hf O O Hf O O O O O O Hf Hf O Hf O O O O O Hf Hf Hf O O Hf O Hf O O Hf O O O O O Ta O Ta O O O O Ta O O O O O O O O O Ta Ta O Ta O Ta Ta O O", "tags": "1011010000011000100100010110010101111111100011011001010111101110100100012111122221221221111122111222111211122112121221212111211212122222122112221111111111111111111111111111", "positions_angstrom": [[1.917, 7.065, 10.566], [8.428, 9.501, 7.588], [1.166, 2.512, 9.85], [0.934, 6.276, 12.85], [6.46, 1.243, 6.111], [8.942, 5.198, 12.949], [7.334, 5.438, 5.828], [0.918, 10.482, 6.625], [5.293, 10.36, 8.356], [8.407, 6.592, 6.286], [3.147, 2.494, 6.194], [7.935, 7.544, 13.344], [6.142, 9.032, 10.803], [2.041, 4.934, 6.164], [6.105, 4.55, 8.078], [6.341, 0.931, 7.704], [5.258, 10.168, 9.98], [0.314, 2.493, 8.438], [7.405, 8.448, 8.283], [1.144, 9.744, 10.609], [0.814, 1.424, 7.348], [8.409, 8.034, 5.456], [5.873, 8.886, 7.894], [4.806, 5.183, 10.37], [0.693, 5.272, 7.032], [7.015, 8.826, 13.684], [3.465, 6.0, 19.021], [3.574, 0.929, 6.239], [9.287, 2.164, 8.831], [5.235, 2.699, 9.784], [3.861, 0.274, 7.715], [5.583, 0.791, 14.56], [2.281, 0.068, 5.727], [0.218, 9.364, 9.336], [2.13, 7.178, 12.17], [10.409, 5.158, 12.211], [6.204, 5.775, 12.61], [0.616, 6.593, 9.726], [8.916, 1.227, 10.078], [7.591, 5.978, 13.497], [1.136, 10.073, 12.221], [7.872, 6.982, 7.779], [10.147, 10.115, 5.677], [5.003, 0.852, 5.441], [6.652, 9.531, 12.261], [10.154, 7.864, 9.504], [0.218, 3.897, 7.697], [6.196, 2.143, 10.947], [5.4, 1.428, 12.165], [9.927, 5.966, 6.261], [1.153, 6.205, 8.26], [5.248, 7.708, 10.995], [7.592, 0.254, 5.451], [2.04, 8.739, 12.715], [3.555, 4.084, 8.205], [7.341, 1.197, 10.313], [3.58, 6.461, 12.424], [6.988, 3.19, 11.946], [0.732, 2.3, 11.438], [6.264, 4.364, 6.446], [4.991, 6.238, 11.604], [9.458, 10.301, 9.644], [10.29, 5.497, 10.603], [4.898, 4.13, 9.118], [9.693, 1.763, 11.39], [6.743, 2.852, 5.996], [3.355, 4.049, 6.579], [0.669, 3.702, 12.273], [0.94, 9.397, 7.829], [4.732, 4.597, 5.891], [8.635, 9.6, 5.978], [7.408, 8.57, 9.895], [4.603, 9.482, 22.743], [7.299, 5.69, 15.104], [3.188, 0.68, 20.864], [5.922, 4.283, 20.736], [9.737, 4.24, 19.052], [7.372, 0.736, 24.503], [2.074, 9.48, 22.537], [0.832, 2.482, 24.126], [7.372, 7.738, 24.515], [0.682, 7.81, 20.561], [7.371, 4.231, 24.509], [4.928, 4.236, 24.552], [4.612, 0.82, 19.28], [4.928, 7.73, 24.554], [4.607, 2.484, 22.738], [8.461, 7.734, 20.88], [5.625, 8.341, 14.422], [4.556, 4.073, 17.074], [0.488, 6.002, 18.828], [10.346, 10.218, 13.207], [6.077, 2.483, 24.132], [9.85, 9.482, 22.746], [4.585, 4.187, 19.181], [3.084, 9.441, 18.73], [7.17, 2.468, 20.48], [4.93, 0.735, 24.554], [7.323, 5.991, 22.554], [6.075, 9.482, 24.135], [5.931, 7.569, 20.48], [3.203, 7.836, 20.826], [9.547, 0.702, 18.813], [0.826, 5.983, 24.128], [1.912, 2.473, 20.415], [1.821, 9.474, 20.364], [0.72, 0.778, 20.056], [3.489, 7.733, 23.023], [6.071, 5.984, 24.135], [0.486, 2.724, 18.054], [8.589, 2.456, 18.999], [8.736, 7.734, 23.036], [3.221, 4.23, 20.871], [7.321, 9.484, 22.55], [7.09, 5.905, 20.485], [4.606, 5.985, 22.735], [10.184, 4.236, 24.556], [8.509, 4.197, 20.88], [2.125, 7.736, 24.501], [8.483, 0.709, 20.85], [9.852, 5.986, 22.742], [1.875, 5.981, 20.336], [7.106, 9.498, 20.467], [5.975, 0.763, 20.807], [3.492, 4.234, 23.02], [8.509, 9.476, 18.997], [6.233, 5.562, 18.435], [2.078, 2.485, 22.537], [2.466, 7.633, 16.564], [2.125, 4.23, 24.494], [4.474, 7.845, 19.12], [3.494, 0.733, 23.02], [8.74, 4.235, 23.035], [10.185, 0.734, 24.555], [9.854, 2.486, 22.742], [0.83, 9.48, 24.127], [2.117, 0.75, 16.803], [8.742, 0.734, 23.032], [2.125, 0.731, 24.491], [3.996, 5.998, 14.949], [9.652, 7.67, 19.124], [2.076, 5.989, 22.541], [10.183, 7.731, 24.559], [7.327, 2.489, 22.548], [0.362, 9.455, 15.604], [0.516, 9.227, 18.397], [1.311, 2.492, 16.365], [3.12, 2.318, 15.117], [3.845, 4.197, 15.468], [8.149, 1.761, 14.226], [5.637, 9.558, 19.051], [1.955, 4.247, 16.005], [9.318, 0.619, 16.792], [6.467, 2.262, 13.578], [0.194, 1.998, 15.033], [7.935, 9.713, 14.664], [3.238, 2.52, 18.945], [0.738, 4.104, 20.457], [5.387, 3.539, 14.447], [5.154, 7.651, 17.126], [5.779, 2.484, 19.007], [8.535, 5.933, 19.11], [8.902, 4.487, 17.113], [1.657, 9.312, 16.848], [7.684, 5.838, 17.032], [1.67, 1.162, 12.166], [9.439, 0.348, 14.904], [3.344, 9.531, 15.344], [4.095, 0.747, 15.618], [4.226, 7.74, 15.588], [8.648, 7.379, 17.159], [4.848, 0.814, 17.222]]}, "structure_after_r2SCAN": {"cell_angstrom": [10.5, 10.5, 30.0], "elements": "O O O O Si O O Si Si Si O O Si O O O O Si Si O O O O O Si Si O Si O O O O O Si Si Si O Si Si Si Si O O O O O O Si O O O O O O O O O O Si Si Si O O Si O O Si O O O Si O O O O O Hf O O Hf O O O O Hf O O O O O O O Hf O Hf O Hf O O Hf O O Hf Hf Hf Hf O Hf Hf O O Hf O O Hf O O O O O O Hf Hf O Hf O O O O O Hf Hf Hf O O Hf O Hf O O Hf O O O O O Ta O Ta O O O O Ta O O O O O O O O O Ta Ta O Ta O Ta Ta O O", "tags": "1011010000011000100100010110010101111111100011011001010111101110100100012111122221221221111122111222111211122112121221212111211212122222122112221111111111111111111111111111", "positions_angstrom": [[1.994, 7.006, 10.537], [8.428, 9.501, 7.588], [1.192, 2.479, 9.826], [1.008, 6.232, 12.813], [6.46, 1.243, 6.111], [9.037, 5.051, 12.854], [7.334, 5.438, 5.828], [0.918, 10.482, 6.625], [5.293, 10.36, 8.356], [8.407, 6.592, 6.286], [3.147, 2.494, 6.194], [8.047, 7.401, 13.113], [6.191, 9.03, 10.796], [2.041, 4.934, 6.164], [6.105, 4.55, 8.078], [6.341, 0.931, 7.704], [5.274, 10.146, 9.98], [0.314, 2.493, 8.438], [7.405, 8.448, 8.283], [1.28, 9.718, 10.519], [0.814, 1.424, 7.348], [8.409, 8.034, 5.456], [5.873, 8.886, 7.894], [4.796, 5.188, 10.347], [0.693, 5.272, 7.032], [7.159, 8.67, 13.572], [3.732, 5.682, 18.841], [3.574, 0.929, 6.239], [9.287, 2.164, 8.831], [5.253, 2.699, 9.773], [3.861, 0.274, 7.715], [5.782, 0.504, 14.374], [2.281, 0.068, 5.727], [0.26, 9.34, 9.329], [2.206, 7.132, 12.134], [10.514, 5.088, 12.166], [6.271, 5.648, 12.525], [0.661, 6.572, 9.731], [8.95, 1.208, 10.071], [7.692, 5.847, 13.359], [1.258, 10.009, 12.124], [7.872, 6.982, 7.779], [10.147, 10.115, 5.677], [5.003, 0.852, 5.441], [6.779, 9.515, 12.231], [10.198, 7.849, 9.563], [0.218, 3.897, 7.697], [6.228, 2.094, 10.896], [5.428, 1.366, 12.094], [9.927, 5.966, 6.261], [1.153, 6.205, 8.26], [5.324, 7.694, 11.02], [7.592, 0.254, 5.451], [2.161, 8.699, 12.634], [3.555, 4.084, 8.205], [7.369, 1.135, 10.262], [3.655, 6.442, 12.422], [7.097, 3.071, 11.902], [0.788, 2.25, 11.415], [6.264, 4.364, 6.446], [5.054, 6.212, 11.585], [9.523, 10.287, 9.662], [10.371, 5.433, 10.57], [4.898, 4.13, 9.118], [9.737, 1.746, 11.382], [6.743, 2.852, 5.996], [3.355, 4.049, 6.579], [0.794, 3.651, 12.245], [0.94, 9.397, 7.829], [4.732, 4.597, 5.891], [8.635, 9.6, 5.978], [7.448, 8.573, 9.883], [4.886, 9.152, 22.525], [7.456, 5.547, 14.962], [3.478, 0.354, 20.647], [6.21, 3.961, 20.542], [10.005, 3.925, 18.84], [7.654, 0.406, 24.285], [2.357, 9.15, 22.319], [1.114, 2.152, 23.907], [7.654, 7.408, 24.297], [0.973, 7.484, 20.339], [7.654, 3.901, 24.291], [5.211, 3.906, 24.334], [4.892, 0.498, 19.073], [5.211, 7.4, 24.336], [4.89, 2.154, 22.52], [8.748, 7.403, 20.665], [5.79, 8.111, 14.269], [4.758, 3.844, 16.942], [0.763, 5.677, 18.612], [10.432, 10.068, 13.061], [6.359, 2.153, 23.914], [10.133, 9.152, 22.528], [4.851, 3.865, 19.013], [3.352, 9.101, 18.517], [7.439, 2.157, 20.262], [5.212, 0.405, 24.336], [7.606, 5.661, 22.336], [6.358, 9.152, 23.917], [6.212, 7.253, 20.289], [3.49, 7.524, 20.626], [9.824, 0.382, 18.682], [1.109, 5.653, 23.91], [2.178, 2.149, 20.198], [2.11, 9.153, 20.155], [0.995, 0.452, 19.911], [3.771, 7.403, 22.805], [6.354, 5.654, 23.917], [0.765, 2.378, 17.922], [8.859, 2.144, 18.801], [9.018, 7.404, 22.818], [3.496, 3.89, 20.664], [7.604, 9.154, 22.332], [7.372, 5.59, 20.276], [4.888, 5.655, 22.517], [10.467, 3.906, 24.338], [8.794, 3.888, 20.66], [2.408, 7.406, 24.283], [8.769, 0.387, 20.639], [10.134, 5.656, 22.524], [2.139, 5.657, 20.123], [7.375, 9.162, 20.254], [6.265, 0.441, 20.585], [3.774, 3.904, 22.802], [8.775, 9.152, 18.798], [6.504, 5.278, 18.257], [2.361, 2.155, 22.319], [2.652, 7.317, 16.345], [2.408, 3.9, 24.276], [4.746, 7.526, 18.932], [3.776, 0.403, 22.802], [9.022, 3.905, 22.817], [10.468, 0.404, 24.336], [10.137, 2.156, 22.524], [1.113, 9.15, 23.909], [2.355, 0.444, 16.611], [9.025, 0.404, 22.814], [2.408, 0.401, 24.273], [4.219, 5.687, 14.761], [9.934, 7.357, 18.91], [2.358, 5.659, 22.323], [10.465, 7.401, 24.341], [7.61, 2.159, 22.33], [0.548, 9.173, 15.408], [0.774, 8.96, 18.214], [1.531, 2.188, 16.19], [3.342, 2.038, 14.983], [4.036, 3.922, 15.346], [8.335, 1.507, 14.133], [5.908, 9.229, 18.848], [2.152, 3.954, 15.874], [9.571, 0.361, 16.663], [6.651, 2.039, 13.491], [0.4, 1.738, 14.863], [8.097, 9.454, 14.62], [3.51, 2.193, 18.736], [1.013, 3.789, 20.244], [5.65, 3.283, 14.44], [5.373, 7.327, 16.931], [6.047, 2.171, 18.791], [8.812, 5.623, 18.892], [9.148, 4.187, 16.888], [1.863, 9.014, 16.619], [7.959, 5.571, 16.86], [1.738, 1.108, 12.119], [9.591, 0.113, 14.787], [3.535, 9.228, 15.176], [4.307, 0.439, 15.446], [4.418, 7.425, 15.416], [8.983, 7.082, 16.966], [5.11, 0.469, 17.023]]}, "run_times": ["melt and quench of 2 cells with the learned potential PET-MAD, 64 runs (172 atoms): 2,169 to 5,211 s each on 4 vCPUs (AMD EPYC, Intel Xeon).", "r²SCAN relaxation, 128 runs (172 atoms): 123 to 933 s each on 16 vCPUs (AMD EPYC, Intel Xeon).", "HSE06 single point, 4 runs (172 atoms): 501 to 856 s each on 16 vCPUs (AMD EPYC, Intel Xeon)."]}